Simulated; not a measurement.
{"formula": "Zr2MoRu5B2", "space_group": "P4/mbm", "property": "Mössbauer parameters", "of": {"nucleus": "99Ru"}, "method": {"name": "r²SCAN", "program": "dft", "known_error": "In our tests its isomer shifts missed 11 measured ones by 0.06 mm/s on average, of a range of 1.9."}, "notes": ["The parameters are for atoms at rest. Velocities are for the γ ray of 89.4 keV. The coupling is eQVzz, for the excited level's tabulated quadrupole moment Q of +231 mb (Stone, IAEA, INDC(NDS)-0833, 2021). A site's number counts its element's sites in the structure's order.", "The isomer shift is against Ru metal, from the density at the nucleus by a straight line that is fitted to the measured shifts of 11 sites. Four of those are complex ions, which we calculated in salts of our own choice. We haven't compared this nucleus's calculated couplings with measured ones.", "Where the asymmetry is near 1, the signs and Vzz's axis say little."], "caution": "Some of these results are doubtful; see the notes after them.", "structure": {"cell": {"a": 9.42, "c": 3.065}, "sites": [["Zr", "4g", 0.1759, 0.6759, 0], ["Mo", "2a", 0, 0, 0], ["Ru", "2c", 0, 0.5, 0.5], ["Ru", "8j", 0.0708, 0.2165, 0.5], ["B", "4g", 0.3788, 0.8788, 0]], "relaxed_in": "r²SCAN", "starting_structure": "a calculated one from the Alexandria database"}, "values": {"sites": {"Ru1": {"isomer_shift_mm_per_s": -0.11, "quadrupole_coupling_mm_per_s": 0.6, "Vzz_1e21_V_per_m2": 7.69, "asymmetry": 0.86, "Vzz_axis": "along c"}, "Ru2": {"isomer_shift_mm_per_s": -0.1, "quadrupole_coupling_mm_per_s": 0.29, "Vzz_1e21_V_per_m2": 3.7, "asymmetry": 0.99}}, "mean_isomer_shift_mm_per_s": -0.1}, "ground_state": {"method": "r²SCAN", "program": "dft", "energy_above_hull_meV_per_atom": 0, "magnetic_order": "none"}, "notes_on_the_results": {"notes": ["At Ru2 the asymmetry is so near 1 that the quadrupole coupling and Vzz have no sign.", "By Löwdin's projections, Ru1's d orbitals hold 7.25 electrons, and dxy + dx²−y² − (dxz + dyz)/2 − dz² is +0.11, with z along the axis of Vzz; Ru2's d orbitals hold 7.26 electrons, and dxy + dx²−y² − (dxz + dyz)/2 − dz² is +0.08, with z along the axis of Vzz. These counts move charge from anions to cations, so they compare only between sites with like neighbours, and to about 0.03 electron. A positive imbalance makes Vzz more positive, but uneven p orbitals, which aren't counted, often outweigh it."]}, "run_times": {"this_property": ["r²SCAN single point with electric field gradients, 2 runs (20 atoms): 11 s (324 k-points) and 20 s (700 k-points) on 16 vCPUs.", "r²SCAN single point (20 atoms, 324 k-points): 25 s on 16 vCPUs (Intel Xeon).", "Together these used 15 vCPU-minutes."]}}